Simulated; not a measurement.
{"material": "amorphous Si₇₉B₂₁ oxynitride with 22% N", "family": "silicate glasses and oxynitrides", "design": {"base": "Si", "second": "B", "second_percent": 21, "third": null, "third_percent": 0, "fourth": null, "fourth_percent": 0, "nitrogen": 22}, "nominal_atomic_percent": {"B": 7.76, "N": 13.87, "O": 49.19, "Si": 29.18}, "method": "One cell of this glass, which learned potentials quenched from the melt and DFT then relaxed. One cell's values scatter about the glass's. Springs kept the hot anions from pairing. So fast a quench leaves more disorder than a real glass has, and the composition may really crystallise or unmix. VASP then calculated the cells in r²SCAN+rVV10 at one k-point, without spin. A cell counts as relaxed if no force is over 0.15 eV/Å. A learned potential proposes how the ions follow a strain or a field, and directions in which it slides are pinned. That can leave one cell's modulus a fifth too high. The moduli are Voigt's averages, an upper bound. Neighbours are counted within 1.32 times the cation's usual distance to its three nearest anions, and their means are over the cations. The mean bond length averages each kind of bond's median. The formation energy is from the elements' crystals and molecules, whose runs had their own cutoff and k-meshes, with no correction. The electrons' responses are plain r²SCAN's. The spectrum is of independent electrons on a finer mesh, with the empty bands raised by HSE06's shift. Tauc's line is fitted where α is 30,000 to 200,000 per cm, and no gap is given where it ends well below the cells' lowest transitions. The index is at 633 nm, from ε∞ in a finite field, with that spectrum's dispersion.", "check_against_measurements": {"summary": "Against measurements on dense films and bulk glasses of oxides and oxynitrides, this method's mean error, and its root-mean-square error in a change, were: density 1% low and 5% (45 cases); Young's modulus 18% low and 21% (29 cases); index 1% high and 3% (34 cases); dielectric constant κ 3% low and 37% (76 cases); Tauc gap 13% low and 23% (31 cases, and 1 with no value). Over amorphous materials of all sorts, they were 1% high and 2% for 50 bond lengths, and 1% high and 13% for 53 coordination numbers. No formation energy or thermal conductivity was compared.", "properties": {"density": {"bar": "met", "least_change_taken_as_resolved": "12%"}, "Young's modulus": {"bar": "missed, with an error in a change of 21% (23% among films), against a bar of 11% and 64% for predicting no change", "least_change_taken_as_resolved": "26%"}, "refractive index": {"bar": "missed, with an error in a change of 4.1% among films, against a bar of 3.5% and 19% for predicting no change", "least_change_taken_as_resolved": "7%"}, "dielectric constant κ": {"bar": "missed, with an error in a change of 37% (45% among films), against a bar of 15% and 90% for predicting no change", "least_change_taken_as_resolved": "45%"}, "Tauc gap": {"bar": "missed, with an error in a change of 23%, against a bar of 9% and 39% for predicting no change", "least_change_taken_as_resolved": "26%"}, "mean bond length": {"bar": "missed, with an error in a change of 2.7% among films, against a bar of 2% and 22% for predicting no change", "least_change_taken_as_resolved": "4%"}, "mean coordination number": {"bar": "missed, with an error in a change of 13% (15% among films), against a bar of 10% and 69% for predicting no change", "least_change_taken_as_resolved": "17%"}}}, "caution": "Some of these results are doubtful; see the notes after them.", "atoms_in_the_cell": {"B": 8, "N": 14, "O": 49, "Si": 29}, "density_g_per_cm3": 2.483, "youngs_modulus_gpa": 104.804, "mean_coordination": 3.784, "mean_bond_length_angstrom": 1.612, "formation_energy_ev_per_atom": -2.434, "static_dielectric_constant": 4.683, "refractive_index": 1.61, "tauc_gap_ev": 6.246, "bulk_modulus_gpa": 72.356, "shear_modulus_gpa": 41.636, "electronic_dielectric_constant": 2.554, "hse06_gap_between_levels_at_gamma_ev": 5.531, "failures": [], "structure_from_the_learned_potential": {"cubic_cell_side_angstrom": 10.812, "positions_angstrom": {"B": [[9.65, 1.087, 1.005], [4.815, 1.2, 1.859], [5.369, 7.084, 7.7], [2.197, 6.14, 7.523], [6.805, 1.872, 9.082], [2.761, 1.446, 0.754], [6.069, 9.72, 2.081], [4.573, 5.529, 0.735]], "N": [[0.797, 6.905, 10.435], [5.61, 8.553, 2.829], [9.475, 5.308, 0.608], [8.003, 1.26, 8.622], [1.707, 6.321, 6.205], [3.607, 5.818, 10.446], [0.964, 3.476, 5.385], [9.899, 2.494, 0.65], [9.755, 10.411, 8.004], [7.707, 3.592, 1.957], [5.068, 10.733, 2.399], [9.363, 8.171, 0.786], [9.238, 0.152, 0.016], [1.281, 9.408, 6.259]], "O": [[8.619, 3.515, 4.605], [0.778, 10.223, 3.768], [5.81, 1.891, 1.266], [0.63, 1.117, 6.863], [7.915, 0.839, 6.021], [4.414, 3.507, 8.951], [8.823, 10.135, 4.209], [2.417, 0.994, 5.096], [0.026, 1.709, 9.255], [7.367, 1.419, 3.587], [8.017, 7.38, 8.55], [5.478, 8.05, 8.661], [3.365, 9.511, 4.41], [2.996, 8.552, 10.43], [4.998, 2.631, 6.268], [2.402, 7.205, 8.36], [8.321, 6.197, 6.258], [6.093, 4.828, 5.997], [10.37, 3.747, 2.88], [5.429, 4.478, 0.538], [1.294, 5.596, 3.714], [5.834, 3.47, 3.9], [2.536, 4.911, 8.011], [3.006, 0.315, 0.008], [5.593, 1.453, 8.488], [6.034, 10.248, 4.824], [6.951, 2.848, 10.056], [10.33, 7.653, 7.182], [7.301, 9.317, 10.05], [2.86, 2.161, 7.401], [0.886, 7.672, 2.153], [9.524, 6.438, 2.937], [7.32, 9.898, 1.614], [4.703, 6.243, 1.907], [7.225, 6.74, 1.56], [9.874, 0.586, 2.22], [7.195, 9.638, 7.433], [0.827, 9.616, 0.388], [9.809, 5.6, 8.62], [3.543, 1.75, 1.816], [0.655, 4.22, 10.003], [0.06, 7.71, 4.638], [4.886, 5.871, 8.013], [5.92, 7.335, 6.461], [10.284, 1.534, 4.528], [3.509, 4.496, 5.017], [6.597, 6.398, 4.055], [1.773, 2.3, 0.423], [1.577, 10.2, 8.772]], "Si": [[8.194, 0.088, 7.397], [10.151, 0.148, 3.716], [6.014, 6.941, 2.63], [2.475, 7.081, 10.01], [6.47, 3.254, 0.737], [0.59, 10.433, 7.493], [1.749, 2.036, 6.179], [8.826, 6.668, 1.472], [4.839, 9.755, 3.795], [10.259, 3.14, 4.396], [2.12, 9.915, 10.256], [0.714, 7.776, 6.095], [1.901, 4.952, 5.093], [7.391, 3.04, 3.58], [7.469, 0.19, 4.622], [5.028, 3.882, 5.256], [9.503, 0.771, 9.269], [3.891, 5.003, 8.944], [0.435, 2.699, 10.456], [1.975, 10.245, 4.885], [9.372, 3.827, 1.557], [4.443, 2.383, 7.772], [0.252, 6.796, 3.346], [0.269, 8.139, 0.725], [10.556, 5.553, 10.081], [9.117, 6.68, 7.614], [8.361, 9.549, 0.427], [6.993, 8.622, 8.657], [6.797, 6.218, 5.654]]}}, "structure_relaxed_by_dft": {"cubic_cell_side_angstrom": 10.794, "positions_angstrom": {"B": [[9.635, 1.091, 0.999], [4.816, 1.201, 1.862], [5.358, 7.06, 7.691], [2.21, 6.126, 7.502], [6.808, 1.881, 9.063], [2.764, 1.467, 0.772], [6.071, 9.71, 2.079], [4.547, 5.508, 0.748]], "N": [[0.789, 6.911, 10.401], [5.603, 8.535, 2.812], [9.455, 5.305, 0.604], [8.005, 1.271, 8.602], [1.71, 6.313, 6.189], [3.592, 5.802, 10.441], [0.959, 3.472, 5.373], [9.878, 2.496, 0.639], [9.745, 10.389, 7.99], [7.69, 3.585, 1.954], [5.057, 10.719, 2.402], [9.34, 8.167, 0.774], [9.229, 0.152, 0.01], [1.286, 9.391, 6.248]], "O": [[8.594, 3.506, 4.608], [0.786, 10.205, 3.75], [5.802, 1.874, 1.233], [0.621, 1.109, 6.841], [7.902, 0.844, 6.006], [4.403, 3.481, 8.951], [8.811, 10.104, 4.205], [2.42, 0.995, 5.084], [0.054, 1.699, 9.243], [7.348, 1.407, 3.573], [7.996, 7.385, 8.536], [5.449, 8.045, 8.641], [3.359, 9.48, 4.408], [3.005, 8.545, 10.425], [4.98, 2.618, 6.262], [2.428, 7.189, 8.344], [8.31, 6.184, 6.249], [6.089, 4.801, 5.989], [10.349, 3.74, 2.879], [5.4, 4.455, 0.548], [1.291, 5.591, 3.701], [5.813, 3.453, 3.886], [2.544, 4.892, 7.985], [3.012, 0.338, 0.018], [5.595, 1.436, 8.474], [6.02, 10.223, 4.818], [6.948, 2.867, 10.025], [10.315, 7.645, 7.181], [7.259, 9.315, 10.047], [2.851, 2.133, 7.399], [0.877, 7.666, 2.144], [9.492, 6.435, 2.931], [7.328, 9.902, 1.635], [4.681, 6.216, 1.925], [7.199, 6.731, 1.541], [9.859, 0.588, 2.214], [7.168, 9.636, 7.421], [0.838, 9.619, 0.388], [9.78, 5.586, 8.607], [3.546, 1.762, 1.839], [0.661, 4.222, 9.986], [0.052, 7.696, 4.634], [4.905, 5.838, 8.023], [5.898, 7.306, 6.442], [10.266, 1.527, 4.52], [3.5, 4.487, 5.006], [6.582, 6.372, 4.043], [1.78, 2.32, 0.435], [1.603, 10.19, 8.755]], "Si": [[8.184, 0.093, 7.382], [10.136, 0.143, 3.705], [5.996, 6.923, 2.622], [2.474, 7.076, 9.996], [6.458, 3.247, 0.728], [0.6, 10.411, 7.485], [1.74, 2.035, 6.17], [8.802, 6.664, 1.46], [4.827, 9.728, 3.779], [10.236, 3.132, 4.394], [2.136, 9.914, 10.245], [0.715, 7.763, 6.089], [1.895, 4.948, 5.08], [7.375, 3.03, 3.571], [7.456, 0.181, 4.612], [5.014, 3.866, 5.245], [9.501, 0.776, 9.25], [3.888, 4.982, 8.94], [0.443, 2.703, 10.442], [1.974, 10.226, 4.878], [9.355, 3.824, 1.553], [4.434, 2.361, 7.77], [0.242, 6.788, 3.337], [0.265, 8.143, 0.714], [10.537, 5.551, 10.062], [9.096, 6.673, 7.607], [8.341, 9.546, 0.427], [6.963, 8.622, 8.649], [6.788, 6.194, 5.64]]}}, "notes_on_the_results": {"known_limit": "Over the 6 cells of amorphous Si₇₉B₂₁ oxynitride with 22% N, 7 of the 47 B atoms have only two neighbours. The learned potential's fast quench often leaves such atoms, so boron's coordination here, and the properties that depend on it, needn't be a real glass's."}, "run_times": ["melt and quench on the learned potential PET-MAD-S 1.6 (with VASP's single points, to correct its pressure), 6 runs (98 to 103 atoms): 6,267 to 6,932 s each on 4 vCPUs (AMD EPYC).", "r²SCAN+rVV10 relaxation in VASP, 6 runs (98 to 103 atoms): 256 to 2,154 s each on 16 vCPUs (AMD EPYC).", "r²SCAN response to a field in VASP, 4 runs (100 to 103 atoms): 1,067 to 2,002 s each on 16 vCPUs (AMD EPYC).", "r²SCAN+rVV10 force constants in VASP, 4 runs (100 to 103 atoms): 436 to 606 s each on 16 vCPUs (AMD EPYC, Intel Xeon).", "r²SCAN+rVV10 elastic constants in VASP, 6 runs (98 to 103 atoms): 652 to 1,296 s each on 16 vCPUs (AMD EPYC, Intel Xeon).", "HSE06 levels in VASP, 4 runs (100 to 103 atoms): 126 to 162 s each on 16 vCPUs (AMD EPYC).", "r²SCAN optical spectrum in VASP, 4 runs (100 to 103 atoms): 464 to 563 s each on 16 vCPUs (AMD EPYC).", "r²SCAN response to a field in VASP (again, by damped steps, as the Born charges had missed their sum rule), 2 runs (100 to 103 atoms): 1,356 to 1,600 s each on 16 vCPUs (AMD EPYC, Intel Xeon)."]}